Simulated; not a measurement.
{"formula": "MgSe2", "space_group": "Pa-3", "property": "point defect", "of": {"defect": "F on Se's site"}, "method": {"name": "HSE06 supercell at one k-point, with the atoms held where r²SCAN left them after a search in PBEsol, and corrected for its size", "program": "VASP 6.6.1, with our DFT code for the band gap and the permittivities, and pydefect 0.10.1 for the correction", "known_error": "Twenty donors' levels were 0.13 eV from measured ones on average, but the eight deeper than 0.1 eV were 0.3 off and the worst 1.2; it binds localised holes less deeply than our study in r²SCAN, by up to 2 eV in the widest gaps."}, "notes": ["Charges from +1 to −1 were calculated, in a supercell of 48 atoms whose images lie 11.2 Å apart. There, at one mean-value k-point, away from Γ, VASP relaxed ten defect structures with PBEsol, and then, with r²SCAN, the best at each charge that the defect held. A relaxation stops, often at its first step in the second functional, once it is predicted to gain under 4 meV more in the first or 8 meV in the second, and that gain is counted. One that runs out of steps may have up to 50 meV left. The size correction (after Kumagai and Oba) uses a static permittivity of 10.1.", "Only the nearest neighbours are listed, so longer bonds may be left out.", "The remaining notes are on the crystal's structure and ground state.", "The gap in r²SCAN is typically 20 to 30% too narrow, by our tests."], "caution": "Some of these results are doubtful; see the notes after them.", "values": {"host_band_gap_eV": 2.64, "stable_charges": [0, -1], "further_charges_may_be_stable": true, "transition_levels": [{"charges": "0/-1", "above_valence_band_eV": 0.74, "below_conduction_band_eV": 1.9}]}, "structure": {"cell": {"a": 6.473}, "sites": [["Mg", "4a", 0, 0, 0], ["Se", "8c", 0.394, 0.394, 0.394]], "relaxed_in": "r²SCAN", "starting_structure": "a calculated one from the Materials Project"}, "ground_state": {"method": "r²SCAN", "program": "our DFT code", "energy_above_hull_meV_per_atom": 0, "magnetic_order": "none"}, "notes_on_the_results": {"notes": ["VASP then ran HSE06 on three of the defect's structures and on the perfect cell, with the atoms held. Those are the states that were stable in r²SCAN or might become so, and the hybrid hasn't tested any other charge. The valence-band top is the perfect cell's highest level, moved by r²SCAN's step from its k-point to the true top, and the gap of 2.6 eV is HSE06's by our DFT code.", "As the Fermi level rises through the gap, the defect's charge goes from 0 to −1. (0/−1) lies 0.74 eV above the valence-band top and 1.90 eV below the conduction-band bottom. No positive state was found to be stable in the gap (but no starting structure put a second hole into the first one's distortion).", "Counting from the valence-band top, the study from r²SCAN's energies, in the same gap, has (0/−1) at 0.95 eV. That study's energy at a charge of 0 isn't plain r²SCAN's, whose self-interaction tends to spread a carrier. The trapped hole's energy is taken from its orbital, as calculated in the same structure without that carrier.", "At a charge of 0, with one unpaired electron and 76% of the atoms' spin on one Se, it has 2 Mg at 1.98 Å, where Se had 1 Se at 2.38 Å and 3 Mg at 2.73 Å (of which 1 Mg is now 3.43 Å away and 1 Se is now 3.08 Å away), and lies 0.7 Å off the site. At a charge of −1, it has 2 Mg at 1.95 Å, where Se had 1 Se at 2.38 Å and 3 Mg at 2.73 Å (of which 1 Mg is now 3.35 Å away and 1 Se is now 3.04 Å away), and lies 0.9 Å off the site.", "With self-interaction taken out, the study in r²SCAN traps a hole 0.95 eV from the valence-band top, at a charge of 0. Methods can differ by half an eV or more on such a carrier, even on one structure.", "HSE06 often makes so wide a gap too narrow, by a few tenths of an eV or, in the widest, by over 2 eV, so levels may lie further from one edge or both than is given, and one just inside the true gap may be missed."]}, "run_times": {"this_property": ["Our DFT code, r²SCAN single point (12 atoms, 32 k-points): 5 s on 4 vCPUs (AMD EPYC).", "Our DFT code, HSE06 single point with band energies (12 atoms, 32 k-points, bands at 2 k-points): 33 s on 16 vCPUs (AMD EPYC).", "Our DFT code, r²SCAN single point with band energies (12 atoms, 5×5×5 k-mesh, bands at 4 k-points): 9 s on 4 vCPUs (AMD EPYC).", "Our DFT code, r²SCAN DFPT Γ-point phonons, permittivity and Born charges with their ground state (12 atoms, 54 k-points, further k-points of its own for the field's response): 22 s on 16 vCPUs (AMD EPYC).", "pydefect, finite-size charge corrections, 18 runs: 1 to 3 s each on 4 vCPUs (AMD EPYC), summing to 34 s.", "Its runs, timed or not, include those on the perfect crystal, and the semilocal search for the defect's structures."]}}